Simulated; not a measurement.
{"material": "amorphous SiO₂/largely crystalline HfO₂ with an oxide layer of Ca", "family": "dipole layers between amorphous silica and largely crystalline hafnia", "design": {"dopant": "Ca", "codopant": null, "share": 50}, "added_cations_1e14_per_cm2": {"Ca": 7.26}, "method": "Learned potentials made this structure. NEP89 quenched the two films, and PET-MAD relaxed them, and then, with every mass set to 25 u, melted the middle of the stack at 5000 K, held it at 3200 K for 4.5 ps, cooled it to 1400 K in 9 ps and then to 100 K, and relaxed it. r²SCAN at 500 eV (PAW, Γ point, dipole correction) then relaxed it for up to 12 steps, towards 0.12 eV/Å. Atoms tagged 0 stayed where the potentials put them, and those tagged 2 moved as one body. The undoped stacks' and crystalline oxides' values were calculated beforehand in the DFT code, with the same PAW files. A threshold shift is the vacuum step of a blank, which is the same stack with a layer of HfO₂, less this stack's.", "check_against_measurements": "This method missed its check: for six elements, differences between mean shifts were 0.32 V off, where 0.25 was allowed and predicting no change gives 0.44. That supports a large change's direction, and not its size. The other quantities are unchecked. No measured shift was compared for Ca.", "limits": "There is no silicon channel, gate metal or fixed charge, and the layer was put at the interface by hand. The potentials have no explicit long-range electrostatics. PET-MAD's energies favour large dipoles more than r²SCAN's do, so it probably exaggerates differences between layers. The slab's free faces can set its gap. The melt's height is fixed by an assumed volume for each oxide, which the added thickness mostly repeats.", "note": "This is one small glass. Its step scatters from glass to glass by 0.6 to 1.2 V, depending on the layer, so only the mean of many is a prediction. A state's shares are as the DFT code divides it among the atoms, and another division would give other shares.", "zero_of_the_shifts": "The blank only adds HfO₂ to HfO₂, which should shift nothing, yet its vacuum step lies 0.26 ± 0.05 V from that of the stack with no layer, for an unknown cause. So the zero of these shifts is unsure by about that much, and those from the blank were mostly more negative than the measured ones.", "threshold_shift_of_all_cells_V": {"mean": -0.842, "standard_error": 0.079, "cells": 128, "mean_from_the_stack_with_no_layer": -0.578}, "r2SCAN": {"vacuum_step_hafnia_less_silica_eV": -1.31, "slab_gap_eV": 3.53, "highest_filled_state_shares": {"O": 0.94, "Si": 0.05, "Hf": 0.0, "Ca": 0.0}, "lowest_empty_state_shares": {"O": 0.56, "Si": 0.08, "Hf": 0.02, "Ca": 0.34}, "threshold_shift_V": 0.543, "largest_force_left_eV_per_angstrom": 0.076, "dopants": {"Ca": {"effective_coordination_number": 4.3, "oxygen_bond_angstrom": 2.334, "share_of_its_oxygens_on_Si": 0.59, "share_of_its_oxygens_on_Hf": 0.55}}, "Si_O_Si_bridges": 42, "oxygens_on_one_Si": 12, "O_O_bonds": 0}, "structure_from_the_learned_potentials": {"cell_angstrom": [10.5, 10.5, 29.0], "elements": "O Si Si O O Si Si O O Si O O O O O O Si Si O O O O O Si O O O O O Si O O Si Si Si O O O O O Si O Si O O Si O Si O O O O O O Si Si Si O Si O Si O O O O O Si Si Si O O O O O Hf O O O O O Hf O Hf O Hf O O O O Hf O O O O O Hf O Hf Hf O Hf O O Hf Hf O O O O Hf O O Hf O O Hf Hf O Hf Hf O Hf Hf O O O Hf O O O O Hf O Hf O O Hf Hf O O O O O O O O Ca O Ca Ca O Ca O O Ca Ca Ca O O Ca", "tags": "1000100101101101111100110000111110100111001011001001100111001011001001112222122121212212112222211222212112121122122112121111112121122112221111111111111111111111", "positions_angstrom": [[8.729, 2.602, 11.064], [0.858, 0.258, 6.76], [0.683, 7.931, 6.412], [0.767, 7.976, 8.043], [5.079, 8.688, 16.083], [5.648, 7.048, 6.667], [1.409, 3.101, 6.826], [4.42, 1.661, 11.821], [6.904, 7.275, 5.615], [2.785, 9.983, 13.749], [9.269, 0.901, 12.992], [8.52, 2.298, 8.288], [4.366, 10.077, 14.062], [2.554, 8.823, 12.644], [2.857, 6.079, 8.132], [1.896, 9.631, 15.036], [0.804, 5.818, 11.332], [5.269, 10.211, 15.45], [2.252, 6.653, 11.236], [2.332, 8.95, 10.002], [10.346, 3.455, 6.567], [1.143, 9.414, 5.878], [8.78, 3.184, 14.066], [5.951, 1.179, 11.695], [4.306, 6.373, 6.011], [8.108, 4.556, 7.066], [7.948, 8.412, 7.699], [8.141, 2.042, 5.815], [6.085, 10.083, 12.005], [7.691, 2.615, 9.713], [9.583, 4.577, 16.117], [0.915, 4.622, 10.252], [2.952, 2.161, 12.237], [8.178, 8.204, 6.079], [6.093, 8.733, 11.094], [1.36, 10.481, 8.283], [1.685, 6.778, 5.885], [2.284, 0.936, 13.132], [6.208, 9.386, 9.638], [2.471, 5.678, 14.74], [8.206, 0.493, 6.368], [6.148, 6.028, 7.815], [9.942, 3.21, 15.282], [6.993, 0.261, 7.463], [9.966, 6.703, 11.194], [2.921, 8.136, 11.231], [1.627, 2.932, 8.412], [8.802, 3.104, 6.892], [10.226, 9.52, 10.122], [5.395, 8.51, 7.396], [6.852, 3.969, 9.318], [6.579, 1.54, 10.23], [2.986, 3.518, 13.142], [9.749, 0.4, 6.883], [2.838, 5.842, 6.538], [2.071, 3.533, 9.847], [8.311, 6.374, 11.094], [7.333, 7.757, 11.336], [6.639, 9.308, 8.132], [1.596, 1.596, 6.192], [8.437, 2.245, 12.732], [2.412, 4.269, 6.253], [4.594, 7.936, 11.161], [1.87, 2.272, 11.0], [9.667, 7.594, 5.889], [8.064, 9.692, 5.374], [1.853, 4.474, 13.875], [0.899, 9.18, 9.134], [7.376, 5.182, 8.384], [8.186, 6.09, 9.443], [7.828, 5.293, 12.108], [3.562, 3.928, 10.121], [4.602, 6.57, 21.815], [4.272, 8.32, 23.626], [3.124, 10.07, 23.2], [7.081, 4.82, 23.58], [8.534, 4.802, 19.79], [9.525, 8.323, 23.623], [7.124, 10.074, 21.62], [0.816, 10.195, 17.862], [0.46, 1.321, 22.094], [0.868, 3.007, 17.989], [5.717, 4.82, 22.101], [8.514, 8.343, 19.631], [3.127, 3.07, 23.198], [1.829, 4.826, 23.576], [6.019, 10.116, 18.101], [7.13, 6.564, 21.618], [3.615, 3.044, 17.865], [7.41, 10.083, 19.521], [4.6, 3.07, 21.807], [4.598, 10.073, 21.815], [9.851, 6.574, 21.81], [1.827, 1.321, 23.566], [9.524, 4.826, 23.626], [2.096, 10.047, 19.492], [3.302, 4.888, 19.537], [8.38, 6.571, 23.203], [5.715, 1.323, 22.105], [9.522, 1.316, 23.622], [8.378, 3.072, 23.208], [3.474, 10.098, 17.96], [1.874, 3.074, 21.614], [2.216, 3.126, 19.48], [4.872, 4.764, 18.057], [7.13, 3.071, 21.622], [3.233, 1.342, 19.746], [9.85, 3.075, 21.818], [0.984, 3.373, 14.736], [9.946, 1.355, 18.321], [9.844, 10.071, 21.805], [7.083, 8.32, 23.572], [9.976, 4.738, 18.295], [1.874, 10.068, 21.613], [1.879, 6.57, 21.613], [7.387, 3.05, 19.533], [7.423, 6.57, 19.529], [4.269, 1.325, 23.626], [4.81, 8.372, 18.223], [3.126, 6.57, 23.201], [5.992, 4.799, 19.812], [4.727, 1.288, 18.338], [2.172, 6.588, 19.382], [8.878, 6.481, 18.012], [0.775, 4.86, 19.89], [6.239, 6.708, 17.901], [0.465, 4.825, 22.099], [6.798, 2.052, 12.812], [1.831, 8.323, 23.57], [5.646, 4.853, 16.055], [0.73, 8.358, 19.858], [8.378, 10.07, 23.202], [7.08, 1.325, 23.581], [9.917, 8.373, 18.125], [3.283, 8.266, 19.632], [4.271, 4.816, 23.621], [0.464, 8.324, 22.095], [5.712, 8.322, 22.102], [0.894, 6.692, 17.798], [8.513, 1.298, 19.803], [6.136, 2.898, 17.902], [8.812, 3.059, 18.071], [5.99, 8.298, 19.959], [0.711, 1.279, 19.953], [8.787, 10.167, 17.858], [0.818, 5.137, 12.818], [4.4, 6.548, 15.409], [9.588, 8.165, 16.052], [1.148, 7.416, 15.598], [7.902, 6.231, 16.06], [5.982, 1.358, 19.995], [6.259, 2.641, 15.564], [3.703, 6.581, 17.63], [4.568, 1.067, 16.154], [4.332, 5.815, 9.593], [0.035, 0.831, 11.149], [8.937, 10.286, 15.244], [6.771, 0.219, 15.195], [9.97, 1.737, 16.032], [2.08, 1.042, 16.326]]}, "structure_after_r2SCAN": {"cell_angstrom": [10.5, 10.5, 29.0], "elements": "O Si Si O O Si Si O O Si O O O O O O Si Si O O O O O Si O O O O O Si O O Si Si Si O O O O O Si O Si O O Si O Si O O O O O O Si Si Si O Si O Si O O O O O Si Si Si O O O O O Hf O O O O O Hf O Hf O Hf O O O O Hf O O O O O Hf O Hf Hf O Hf O O Hf Hf O O O O Hf O O Hf O O Hf Hf O Hf Hf O Hf Hf O O O Hf O O O O Hf O Hf O O Hf Hf O O O O O O O O Ca O Ca Ca O Ca O O Ca Ca Ca O O Ca", "tags": "1000100101101101111100110000111110100111001011001001100111001011001001112222122121212212112222211222212112121122122112121111112121122112221111111111111111111111", "positions_angstrom": [[8.646, 2.595, 11.009], [0.858, 0.258, 6.76], [0.683, 7.931, 6.412], [0.767, 7.976, 8.043], [4.849, 8.81, 15.796], [5.648, 7.048, 6.667], [1.409, 3.101, 6.826], [4.255, 1.603, 11.597], [6.904, 7.275, 5.615], [2.587, 9.963, 13.586], [9.03, 0.877, 12.914], [8.52, 2.298, 8.288], [4.148, 10.228, 13.831], [2.472, 8.641, 12.65], [2.857, 6.079, 8.132], [1.668, 9.688, 14.857], [0.7, 5.802, 11.236], [5.057, 10.343, 15.213], [2.157, 6.61, 11.144], [2.324, 8.959, 10.0], [10.346, 3.455, 6.567], [1.143, 9.414, 5.878], [8.623, 3.237, 13.889], [5.808, 1.179, 11.572], [4.306, 6.373, 6.011], [8.108, 4.556, 7.066], [7.948, 8.412, 7.699], [8.141, 2.042, 5.815], [5.973, 10.099, 11.944], [7.644, 2.588, 9.67], [9.468, 4.699, 15.83], [0.746, 4.707, 10.055], [2.809, 2.116, 12.078], [8.178, 8.204, 6.079], [6.026, 8.723, 11.086], [1.36, 10.481, 8.283], [1.685, 6.778, 5.885], [2.047, 0.817, 12.8], [6.217, 9.344, 9.632], [2.308, 5.631, 14.573], [8.206, 0.493, 6.368], [6.148, 6.028, 7.815], [9.77, 3.27, 15.096], [6.993, 0.261, 7.463], [9.865, 6.706, 11.268], [2.862, 8.071, 11.192], [1.627, 2.932, 8.412], [8.802, 3.104, 6.892], [10.225, 9.486, 10.128], [5.395, 8.51, 7.396], [6.852, 3.969, 9.318], [6.499, 1.522, 10.128], [2.91, 3.366, 13.124], [9.749, 0.4, 6.883], [2.838, 5.842, 6.538], [1.936, 3.608, 9.827], [8.22, 6.374, 11.101], [7.265, 7.761, 11.398], [6.639, 9.308, 8.132], [1.596, 1.596, 6.192], [8.26, 2.249, 12.629], [2.412, 4.269, 6.253], [4.538, 7.899, 11.115], [1.658, 2.364, 10.939], [9.667, 7.594, 5.889], [8.064, 9.692, 5.374], [1.756, 4.378, 13.753], [0.899, 9.18, 9.134], [7.376, 5.182, 8.384], [8.144, 6.119, 9.448], [7.677, 5.278, 12.061], [3.405, 3.991, 10.226], [4.371, 6.705, 21.488], [4.041, 8.454, 23.299], [2.892, 10.205, 22.873], [6.849, 4.955, 23.252], [8.301, 4.928, 19.491], [9.294, 8.458, 23.296], [6.892, 10.208, 21.293], [0.57, 10.32, 17.567], [0.228, 1.455, 21.766], [0.626, 3.134, 17.687], [5.485, 4.954, 21.774], [8.281, 8.46, 19.319], [2.895, 3.205, 22.87], [1.597, 4.96, 23.249], [5.781, 10.248, 17.776], [6.898, 6.699, 21.291], [3.361, 3.171, 17.549], [7.17, 10.204, 19.193], [4.368, 3.205, 21.48], [4.367, 10.208, 21.488], [9.619, 6.709, 21.483], [1.596, 1.455, 23.239], [9.293, 4.96, 23.299], [1.862, 10.175, 19.174], [3.076, 5.018, 19.221], [8.148, 6.705, 22.876], [5.483, 1.457, 21.778], [9.291, 1.451, 23.294], [8.146, 3.206, 22.881], [3.24, 10.226, 17.66], [1.643, 3.209, 21.286], [1.981, 3.255, 19.164], [4.627, 4.882, 17.743], [6.898, 3.206, 21.295], [2.995, 1.473, 19.435], [9.619, 3.209, 21.491], [0.84, 3.299, 14.588], [9.7, 1.474, 18.03], [9.612, 10.205, 21.478], [6.852, 8.455, 23.245], [9.748, 4.865, 18.006], [1.643, 10.202, 21.286], [1.647, 6.705, 21.286], [7.148, 3.182, 19.209], [7.178, 6.692, 19.205], [4.037, 1.46, 23.298], [4.567, 8.497, 17.92], [2.895, 6.704, 22.874], [5.759, 4.935, 19.489], [4.486, 1.423, 18.036], [1.951, 6.714, 19.062], [8.633, 6.592, 17.706], [0.554, 4.995, 19.579], [5.997, 6.84, 17.574], [0.234, 4.959, 21.772], [6.611, 2.111, 12.667], [1.6, 8.457, 23.243], [5.394, 4.97, 15.76], [0.496, 8.476, 19.535], [8.146, 10.204, 22.875], [6.849, 1.459, 23.254], [9.688, 8.481, 17.834], [3.048, 8.394, 19.329], [4.039, 4.951, 23.293], [0.232, 8.459, 21.768], [5.481, 8.456, 21.774], [0.65, 6.798, 17.492], [8.266, 1.425, 19.485], [5.885, 3.04, 17.586], [8.567, 3.196, 17.751], [5.76, 8.432, 19.634], [0.481, 1.418, 19.639], [8.548, 10.268, 17.55], [0.757, 4.966, 12.627], [4.191, 6.671, 15.126], [9.351, 8.222, 15.754], [0.886, 7.416, 15.288], [7.707, 6.378, 15.744], [5.749, 1.491, 19.672], [5.988, 2.793, 15.245], [3.451, 6.719, 17.324], [4.338, 1.202, 15.876], [4.34, 5.763, 9.591], [-0.035, 0.784, 11.217], [8.693, 10.338, 15.057], [6.552, 0.342, 14.948], [9.742, 1.801, 15.826], [1.817, 1.192, 16.047]]}, "run_times": ["melt and quench of 2 cells with the learned potential PET-MAD, 64 runs (160 atoms): 2,224 to 5,007 s each on 4 vCPUs (AMD EPYC, Intel Xeon).", "r²SCAN relaxation, 128 runs (160 atoms): 94 to 841 s each on 16 vCPUs (AMD EPYC, Intel Xeon).", "HSE06 single point, 4 runs (160 atoms): 440 to 697 s each on 16 vCPUs (AMD EPYC, Intel Xeon)."]}